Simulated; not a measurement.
{"formula": "K3BiTa2O9", "space_group": "P-3m1", "property": "relaxed structure and formation energy", "method": {"name": "r²SCAN", "program": "dft", "known_error": "On oxides and halides in our tests, it missed measured formation enthalpies by 0.07 eV per atom and volumes by 1% on average. Its competing phases and elements may have used any of our builds. Put on one zero, their energies agreed within 0.13 meV per atom in nine of ten, but about one magnetic run in fifty ended in another state."}, "notes": ["A learned potential took the relaxation's first steps, and DFT finished it. No distortion of lower symmetry was looked for, except any that an order of spins or orbitals brings, so the crystal may be unstable against one.", "The values with spin–orbit coupling rest on a further run, with no atom moved. All the others leave it out. In our tests on four compounds of Pb, formation energies lay 0.12 eV per atom below measured enthalpies on average without the coupling, and 0.03 below with it.", "The hull is built from a list of measured and predicted phases of these elements, in the same method. Most of those were relaxed by a learned potential and then loosely by DFT, which in a few left the potential's cell as it was.", "In our tests the cohesive energies of 22 transition metals missed by 0.4 eV per atom on average, and a compound carries its elements' errors in proportion.", "Without spin–orbit coupling, which lowers free atoms of Tl, Pb, Bi and Po, the cohesive energy is too high.", "A label such as K1 counts that element's sites, in the structure's order.", "The formation energy is relative to bcc K, rhombohedral Bi, bcc Ta and O₂ molecules.", "Our list of phases has no other structure of this formula, so none was compared.", "The gap in r²SCAN is typically 20 to 30% too narrow, by our tests."], "values": {"formation_energy_eV_per_atom": -2.36, "energy_above_hull_meV_per_atom": 22, "cohesive_energy_eV_per_atom": 5.45, "band_gap_eV": 1.94, "gap_is_direct": false, "least_direct_gap_eV": 2.25, "density_g_per_cm3": 6.97, "volume_Å3_per_atom": 13.22, "magnetic_order": "none", "formation_energy_with_spin_orbit_eV_per_atom": -2.325, "band_gap_with_spin_orbit_eV": 1.97, "least_direct_gap_with_spin_orbit_eV": 2.29, "dimensions_of_bonding": 3, "is_polar": false, "nearest_neighbours_Å": {"Ta–O": 1.98, "Bi–O": 2.09, "K–O": 2.84}, "neighbours": {"K1": "12 O (6 at 2.84 and 6 at 2.86 Å) [KO₁₂ cuboctahedron]", "K2": "12 O (6 at 2.86 and 6 at 2.87 Å) [KO₁₂ cuboctahedron]", "Bi": "6 O at 2.09 Å [BiO₆ octahedron]", "Ta": "6 O (3 at 1.98 and 3 at 2.00 Å) [TaO₆ octahedron]", "O1": "2 Ta at 2.00 Å (180° apart) and 4 K (2 at 2.86 and 2 at 2.87 Å)", "O2": "1 Ta at 1.98 Å, 1 Bi at 2.09 Å (Ta–O–Bi 180°) and 4 K (1 at 2.84, 2 at 2.86 and 1 at 2.87 Å)"}, "shortest_distances_of_other_pairs_Å": {"K–Ta": 3.47, "K–Bi": 3.5}, "lowest_mixture_of_other_formulas": [{"formula": "KTaO3", "space_group": "Pm-3m", "share_of_atoms": 0.667, "formation_energy_eV_per_atom": -2.928, "structure_is_from": "the Materials Project"}, {"formula": "KBiO3", "space_group": "R-3", "share_of_atoms": 0.333, "formation_energy_eV_per_atom": -1.29, "structure_is_by_analogy": true}], "energy_above_that_mixture_meV_per_atom": 22}, "structure": {"cell": {"a": 5.716, "c": 7.007}, "sites": [["K", "1a", 0, 0, 0], ["K", "2d", "1/3", "2/3", 0.3346], ["Bi", "1b", 0, 0, 0.5], ["Ta", "2d", "1/3", "2/3", 0.8386], ["O", "3e", 0.5, 0, 0], ["O", "6i", 0.171, 0.829, 0.674]], "relaxed_in": "r²SCAN", "before_relaxation": {"source": "a calculated one from the Alexandria database", "space_group": "P-3m1", "cell": {"a": 5.79, "c": 7.1}, "sites": [["K", "1a", 0, 0, 0], ["K", "2d", "1/3", "2/3", 0.3351], ["Bi", "1b", 0, 0, 0.5], ["Ta", "2d", "1/3", "2/3", 0.8398], ["O", "3e", 0.5, 0, 0], ["O", "6i", 0.1719, 0.8281, 0.6757]]}}, "notes_on_the_results": {"notes": ["Through its 6 O, Bi shares corners with 6 Ta. Through its 6 O, Ta shares corners with 3 Bi and 3 Ta (Ta–O–Ta 180°). That count leaves out K.", "No moments survive from a start with parallel spins.", "The band gap is indirect, from A to K. The least direct gap lies at a point near k = (0.38, 0.25, 0). Here k is in the reciprocal axes of the conventional cell."]}, "run_times": {"relaxation_and_ground_state": ["The learned potential PET-MAD, first guess at the structure, which DFT may not use (15 atoms): 14 s on 4 vCPUs (Intel Xeon).", "r²SCAN single point, 3 runs (15 atoms): from 12 s (36 k-points) to 29 s (4×4×4 k-mesh, spin-polarised) on 4 vCPUs (Intel Xeon), summing to 62 s.", "r²SCAN relaxation (15 atoms, 4×4×4 k-mesh, 5 steps): 15 s on 4 vCPUs (Intel Xeon).", "r²SCAN single point with band energies, 3 runs (15 atoms, 4×4×4 k-mesh): from 18 s (bands at 19 k-points) to 28 s (bands at 40 k-points) on 4 vCPUs (Intel Xeon), summing to 73 s.", "r²SCAN+SOC single point with band energies (15 atoms, 36 k-points, bands at 11 k-points): 10 s on 16 vCPUs (Intel Xeon).", "Together these used 14 vCPU-minutes."]}}